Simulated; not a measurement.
{"formula": "TlTmSe2", "space_group": "R-3m", "property": "lattice thermal conductivity", "of": {"temperature_K": 600}, "method": {"name": "the phonons' Boltzmann equation with three-phonon, four-phonon and isotope scattering, and wave-like tunnelling between branches, on forces from r²SCAN+rVV10", "program": "Our DFT code, phono3py 4.13 and FourPhonon 1.3, with our own scripts for the force constants", "known_error": "In our test of r²SCAN near 300 K on 7 crystals with such strongly damped phonons, it was typically a factor of 1.4 from the measured value, and mostly too low."}, "notes": ["The crystal is taken as perfectly ordered, and any mixing of its elements on one kind of site, as in a solid solution, would usually lower the conductivity, and greatly if their masses differ widely.", "The conductivity is a mean over directions, for the perfect lattice as it is at 0 K, whether or not that survives to this temperature.", "The force constants were fitted to the forces in 108 randomly displaced supercells, with Born charges found by perturbation theory in our DFT code with r²SCAN.", "The strongest bonds set the cubic forces' share, which says little of a loosely held atom.", "The carriers' medians are weighted by the heat that each mode carries, and that of the free path needn't be the product of the other two. These medians follow whichever modes still carry the heat, so more scattering can raise them.", "Branches are counted from the lowest at each wavevector.", "The phonons' mesh has 3,969 wavevectors, and a listed mode's share of the heat is that of all its equivalent wavevectors together. The modes nearest Γ also stand for the longer waves that the mesh misses, so their shares, and those of the lowest frequencies, depend on the mesh. The four-phonon rates are sampled at random, so the lifetime and share of a mode that is scattered mostly that way can be far off.", "Tunnelling between branches is in the conductivity, and is left out of the shares of the heat and of the medians.", "The 4f levels of Tm, which scatter phonons and hold heat in a real crystal, are left out.", "Wavevectors q are in the reciprocal axes of the conventional cell.", "The vibrations are calculated without spin–orbit coupling, which can shift them with such heavy atoms.", "Our tests of these vibrations against measurement had no crystal with a partly filled 4f shell in the core.", "The remaining notes are on the crystal's structure and ground state.", "Tm is calculated as trivalent, with its 4f electrons held in the core, so their moment and levels are left out. Its PAW file is pslibrary's, regenerated with an added f projector that was set by agreement with VASP.", "Tm's empty 4f level may really lie below the conduction band, and narrow the gap.", "The gap in r²SCAN+rVV10 is typically 20 to 30% too narrow, by our tests.", "With spin–orbit coupling a gap in r²SCAN+rVV10 is usually too narrow, so it needn't be nearer the real one than the gap without.", "The ground state's values with spin–orbit coupling are our DFT code's without it, plus the changes that VASP finds in r²SCAN, since our DFT code can't add it with our PAW files that hold 4f electrons in the core."], "caution": "Some of these results are doubtful; see the notes after them.", "values": {"conductivity_W_per_m_K": 0.75, "conductivity_by_axis_W_per_m_K": {"a": 0.82, "b": 0.82, "c": 0.61}, "isotopically_pure_conductivity_W_per_m_K": 0.75, "conductivity_in_100_nm_grains_W_per_m_K": 0.64, "conductivity_by_axis_within_one_100_nm_grain_W_per_m_K": {"a": 0.72, "b": 0.72, "c": 0.48}, "frequency_below_which_heat_is_carried_in_100_nm_grains_cm-1": {"50%": 52, "90%": 148}, "percent_of_heat_by_the_lowest_three_branches_in_100_nm_grains": 47, "lattice_thermal_diffusivity_mm2_per_s": 0.5, "isochoric_heat_capacity_MJ_per_m3_K": 1.49, "heat_carriers": {"median_free_path_nm": 4.1, "median_speed_km_per_s": 1.5, "median_lifetime_ps": 2.8, "percent_of_heat_capacity_that_carries_half_the_heat": 2.0}, "frequency_below_which_heat_is_carried_cm-1": {"50%": 37, "90%": 144}, "percent_of_heat_by_frequency_cm-1": {"0 to 20": 30, "20 to 40": 21, "40 to 60": 12, "60 to 80": 10, "80 to 100": 10, "100 to 120": 2, "120 to 140": 4, "140 to 160": 8, "over 160": 3}, "percent_of_heat_by_branch": {"1": 21, "2": 16, "3": 18, "4": 8, "5": 13, "6": 10, "7 to 12": 15}, "modes_that_carry_the_most_heat": [{"branch": 3, "at": "q = (1/21, 0, 0)", "equivalent_wavevectors": 6, "frequency_cm-1": 15, "speed_km_per_s": 3.3, "lifetime_ps": 27, "percent_of_heat": 4.5}, {"branch": 3, "at": "q = (0, 0, 1/3)", "equivalent_wavevectors": 2, "frequency_cm-1": 16, "speed_km_per_s": 3.2, "lifetime_ps": 47, "percent_of_heat": 3.0}, {"branch": 1, "at": "q = (0, 1/21, 1/3)", "equivalent_wavevectors": 6, "frequency_cm-1": 12, "speed_km_per_s": 1.8, "lifetime_ps": 62, "percent_of_heat": 3.0}, {"branch": 2, "at": "q = (1/21, 0, 1/3)", "equivalent_wavevectors": 6, "frequency_cm-1": 12, "speed_km_per_s": 1.9, "lifetime_ps": 43, "percent_of_heat": 2.3}, {"branch": 2, "at": "q = (1/21, 1/21, 1/3)", "equivalent_wavevectors": 12, "frequency_cm-1": 17, "speed_km_per_s": 2.1, "lifetime_ps": 20, "percent_of_heat": 1.9}, {"branch": 2, "at": "q = (1/21, 0, 0)", "equivalent_wavevectors": 6, "frequency_cm-1": 9, "speed_km_per_s": 2.1, "lifetime_ps": 30, "percent_of_heat": 1.9}, {"branch": 1, "at": "q = (1/21, 1/21, 1/3)", "equivalent_wavevectors": 12, "frequency_cm-1": 16, "speed_km_per_s": 1.9, "lifetime_ps": 23, "percent_of_heat": 1.8}, {"branch": 3, "at": "q = (0, 1/21, 1/3)", "equivalent_wavevectors": 6, "frequency_cm-1": 20, "speed_km_per_s": 3.0, "lifetime_ps": 13, "percent_of_heat": 1.7}], "heat_capacity_weighted_anharmonic_linewidth_percent_of_frequency": 6.9, "that_linewidth_without_four_phonon_scattering_percent": 3.3, "cubic_forces_at_classical_thermal_displacements_percent_of_harmonic": 29, "four_phonon_percent_of_heat_carrying_phonons_scattering": 31, "tunnelling_percent_of_conductivity": 14}, "structure": {"cell": {"a": 4.073, "c": 23.109}, "sites": [["Tl", "3a", 0, 0, 0], ["Tm", "3b", 0, 0, 0.5], ["Se", "6c", 0, 0, 0.2342]], "relaxed_in": "r²SCAN+rVV10", "starting_structure": "a calculated one from the Materials Project"}, "ground_state": {"method": "r²SCAN+rVV10", "program": "our DFT code", "energy_above_hull_meV_per_atom": 0, "magnetic_order_without_4f_moments": "none"}, "notes_on_the_results": {"notes": ["The conductivity would be 55% higher without four-phonon scattering, and unchanged in the relaxation-time approximation.", "Our own correction for the longest sound waves, which phono3py's mesh samples poorly, gives 8% of the conductivity.", "The grains' walls are taken to scatter every phonon. The conductivity in grains includes 0.10 W/(m K) of tunnelling, which was calculated again with the walls' scattering added to the modes' widths. The values by axis within one grain include tunnelling.", "Tunnelling isn't calculated again for the mean values without four-phonon scattering and with one isotope of each element, but is held at 0.10 W/(m K).", "By the fitted force constants, the lowest optical mode at Γ is 43 cm⁻¹, moving the atoms mostly perpendicular to c, with 61% of its kinetic energy on Tl, 25% on Tm and 14% on Se; and the lowest mode of the waves that double the cell, at q = (0, 0, 3/2), is 33 cm⁻¹, moving the atoms mostly perpendicular to c, with 99% of its kinetic energy on Tl. Under 40 cm⁻¹ the fit can be off by tens of cm⁻¹, and can hide a weak instability. A mode can be low because its atoms are heavy, so these shares needn't show which atom is held most loosely.", "At 600 K its phonons are strongly damped. Heat then also shifts their frequencies, which is left out, and can change the value by a third or more.", "A separate calculation of its harmonic spectrum, by frozen waves, found no imaginary mode at its own wavevectors.", "The remaining notes are on the crystal's structure and ground state.", "The ground state's band edges weren't searched for again with spin–orbit coupling, so its gap with that may be too wide."]}, "run_times": {"this_property": ["Drawing of randomly displaced supercells: 1 s on 4 vCPUs (AMD EPYC).", "Our DFT code, r²SCAN+rVV10 single point, 46 runs: from 10 s (32 atoms, 2×2×2 k-mesh) to 38 s (32 atoms, 24 k-points) on 16 vCPUs (AMD EPYC), summing to 12 min.", "Our DFT code, r²SCAN+rVV10 single point, 66 runs: from 11 s (16 atoms, 2×2×2 k-mesh) to 59 s (28 atoms, 8 k-points) on 4 vCPUs (AMD EPYC), summing to 28 min.", "Our DFT code, r²SCAN DFPT permittivity and Born charges with their ground state (4 atoms, 196 k-points, 256-point k-mesh for the field's response in a reduced basis, 2,376-point k-mesh for the sum of the electric susceptibility): 4.4 min on 4 vCPUs (AMD EPYC).", "phono3py and FourPhonon, phonon Boltzmann transport with three-phonon scattering and randomly sampled four-phonon processes, after a fit of force constants to given forces (4 atoms, 3,969 three-phonon q-points): 3.9 min on 16 vCPUs (AMD EPYC).", "Together these used 6.3 vCPU-hours."]}}